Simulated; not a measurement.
{"film": "amorphous In–Zn oxide (In:Zn = 1:1)", "defect": "one added H", "method": "Plane-wave PAW DFT in VASP 6.6.1, with the potentials In_d, Ga_d_GW, Zn, O and H, at 450 eV, in a periodic amorphous cell of about 72 metal atoms, made self-consistent at the one k-point (¼, ¼, ¼). Each run begins with a rough one in PBEsol, which in a charged cell gives a BRMIX warning, as it starts from neutral atoms. Every run is a single point at a structure that r²SCAN relaxed in our DFT code, in a cell that a learned potential had quenched. A defect's structure is a minimum from a search about one site. It needn't be the lowest there, nor its charge the stable one. The cell has one defect for about 100 O, and a uniform background cancels any charge. Its O are matched to the perfect film's by the least movement, which also names any vacant site, and a distance from the defect is from the nearest of that site and its H. r²SCAN and LAK are meta-GGAs, and HSE06 is a screened hybrid. A shift is a core electron's binding energy, as XPS sees it, less its element's mean in the perfect cell. An initial-state shift has no hole, and is that of the depth of r²SCAN's 1s level, for the metals too. A shift with the hole comes from the cost in total energy of taking an electron from one atom's O 1s, In 3d, Ga 2p or Zn 2p shell and out of the cell, while the valence electrons relax, without spin, and the atoms and the other core electrons are held. That cost less the 1s level's depth is set against its mean over eight O, or two atoms of that metal, drawn at random from the perfect cell, and the difference is added to the initial-state shift. A defect's cell is aligned with the perfect one on the levels of the half of the atoms that lie furthest from the defect. The atoms described are any hydroxyl's O, the nearest metal to any H on metal and, where electrons are trapped, the nearby metal or pair of metals whose spheres gain most s electrons in r²SCAN. Beside an H, those must also match the metals that hold the electrons in our DFT code. If that leaves no O or no metal, the most changed one is added, which is that within 4 Å whose 1s level the defect moves most, up or down. In, Ga and Zn count as bonded to O within 2.65, 2.35 and 2.5 Å, and to H within 2.45, 2.2 and 2.25, and H to O within 1.3.", "film's_making": "The film is modelled by 7 cubic, periodic and stoichiometric cells of 162 atoms, with no surface and no hydrogen of their own. A learned potential cooled each from a melt, at 10 K/ps from 1,900 to 700 K, at no pressure. 5 more of this film's cells were dropped for beginning to crystallise. r²SCAN relaxed the cells to zero pressure, though a cube keeps a shear stress of about 1 GPa, and aged them: it put a vacancy (neutral, and +2) or a proton at each O, or a hydride beside each metal atom, relaxed, undid that and relaxed again, and kept any form that was over 0.04 eV lower with no O–O or metal–metal bond. A wider search can still find lower ones. A sputtered or ALD film isn't made so, and its structure may differ.", "known_errors": "An initial-state shift can have the wrong sign beside a defect: in our first 450 or so defects, r²SCAN's hole added 0.4 to 1.0 eV at a hydroxyl, and took 0.3 to 1.0 eV from a metal with trapped electrons, 0.2 ± 0.1 from a hydride's metal and 0.1 ± 0.2 from an O beside a vacancy. Beside a charged defect that was alone, with no free carriers, the shifts would be roughly 0.2 eV higher for each positive charge and lower for each negative one, which can be 100% of them, and that isn't added. The few drawn atoms leave the zero of the shifts with a hole unsure by about 0.04 eV, or 8% of a shift of 0.5 eV. In five defects' cells, a cutoff of 600 eV or four k-points moved r²SCAN's shifts by at most 0.01 eV, or 2% of their mean size. Between gases, such shifts were within about 5% of those of PySCF with all electrons, though each metal had only two or three gases. No larger cell was tried, and no second code has repeated a film.", "lab_check": "Against hydroxyls' measured O 1s shifts in eight crystalline hydroxides and oxyhydroxides, r²SCAN's were 14% (0.16 eV) off on average, mostly too small, which passes our bar of 25%. LAK's and HSE06's were 12% off. In amorphous InGaZnO₄, ZnGa₂O₄ and ZnAl₂O₄, seven separations of O 1s from a metal's line, less the same in that metal's own oxide, were 92% (0.23 eV) off in r²SCAN, which misses that bar, though the sources themselves scatter by 0.1 to 0.3 eV. The shifts of metal–metal bonds in GaSe and InSe had the right sign and were 33% too small, but are too few for a test. No shift at a vacancy or a hydride was checked.", "series": "XPS shifts: added H atoms in amorphous In–Zn oxide (In:Zn = 1:1)", "cell": {"name": "cell 4, site 139", "atoms_with_no_defect": "In36 Zn36 O90", "side_Å": 12.76, "film's_density_g/cm³": 6.32}, "charge": "−1", "hydrogen_is": "a hydroxyl", "atoms_within_4_Å_of_the_defect_or_described_below,_by_their_numbers_in_this_cell,_xyz_in_Å": "H 162: 0.00 0.00 0.00; O 97: 0.16 0.94 -0.34; O 139: -0.01 -1.46 0.68; Zn 39: -1.79 -0.63 1.21; In 24: 2.16 0.99 0.67; O 89: 2.12 -0.58 -1.17; In 25: 0.60 -2.25 -1.19; O 130: -1.98 1.34 1.46; In 32: 1.23 1.00 -2.34; In 2: -1.52 2.34 -0.52; O 85: -1.59 -2.03 -1.55; Zn 50: 1.53 -1.98 1.75; O 124: 1.84 -0.16 2.55; Zn 66: -0.58 2.37 2.35; O 153: 1.47 2.58 1.88; O 127: -2.76 1.22 -1.80; O 109: -0.39 2.30 -2.67; O 148: 2.50 2.28 -1.15; O 144: -1.63 -1.36 2.98; O 155: 0.58 -1.69 -3.28; O 116: -3.58 -1.05 0.50; In 4: -3.35 -0.86 -1.69; Zn 56: -1.21 4.79 0.44", "about_this_form": ["Its H is bonded as at charge +1, and metals nearby trap the two further electrons. Except in Ga-rich films with no In, such forms nearly always lie over their site's form at +1 in HSE06, even with the Fermi level at the conduction edge.", "The film doesn't go back once this defect is undone, so its changes include a lasting rearrangement."], "atoms": [{"line": "O 1s of atom 97", "is": "a hydroxyl's O", "neighbours_(and_how_many_O_each_metal_has)": "In at 2.20 Å (4 O), In at 2.24 Å (6 O), In at 2.27 Å (5 O); H at 1.007 Å", "from_the_defect_Å": 1.01, "in_the_perfect_film": "Zn at 2.07 Å (4 O), In at 2.15 Å (5 O), In at 2.31 Å (6 O), In at 2.34 Å (6 O)", "moved_from_there_Å": 0.93, "initial-state_shift_in_r²SCAN_eV": 0.54, "of_which_the_change_from_the_perfect_film_eV": 0.29, "shift_with_the_hole_eV": {"r²SCAN": 1.09, "LAK": 1.22, "HSE06": 1.1}}, {"line": "In 3d of atom 2", "is": "a metal with a share of the trapped electrons", "neighbours": "O at 2.10, 2.20, 2.27 and 2.43 Å; nearest metal Zn at 2.65 Å", "from_the_defect_Å": 2.84, "in_the_perfect_film": "O at 2.07, 2.11, 2.15, 2.16 and 2.25 Å; nearest metal Zn at 2.90 Å", "moved_from_there_Å": 0.53, "s_electrons_gained_in_r²SCAN": 0.17, "initial-state_shift_in_r²SCAN_eV": 0.22, "of_which_the_change_from_the_perfect_film_eV": -0.12, "shift_with_the_hole_eV": {"r²SCAN": -0.26, "LAK": -0.25, "HSE06": -0.33}}, {"line": "Zn 2p of atom 56", "is": "a metal with a share of the trapped electrons", "neighbours": "O at 1.95, 1.97 and 2.01 Å; nearest metal In at 2.65 Å", "from_the_defect_Å": 4.96, "in_the_perfect_film": "O at 1.94, 1.95, 2.00 and 2.02 Å; nearest metal Zn at 2.95 Å", "moved_from_there_Å": 0.57, "s_electrons_gained_in_r²SCAN": 0.06, "initial-state_shift_in_r²SCAN_eV": 0.5, "of_which_the_change_from_the_perfect_film_eV": 0.56, "shift_with_the_hole_eV": {"r²SCAN": -0.09, "LAK": -0.18, "HSE06": -0.14}}], "other_atoms_within_4_Å": {"columns": "the atom (and its neighbours), its distance from the defect in Å, its initial-state shift in r²SCAN, and the change in that from the perfect film, in eV", "rows": ["O 139 (InZn2, was In2Zn3) 1.60 -0.32 -0.42", "Zn 39 (4 O) 2.25 -0.06 -0.21", "In 24 (6 O) 2.47 0.23 0.19", "O 89 (In3Zn) 2.49 0.08 -0.41", "In 25 (6 O) 2.62 -0.11 -0.23", "O 130 (InZn3) 2.80 0.04 -0.18", "In 32 (5 O) 2.82 0.33 -0.33", "O 85 (In2Zn2) 3.01 -0.40 -0.32", "Zn 50 (4 O) 3.05 0.27 0.01", "O 124 (In2Zn3, was In2Zn2) 3.15 0.06 -0.09", "Zn 66 (4 O) 3.38 0.17 0.17", "O 153 (InZn3) 3.51 0.18 0.08", "O 127 (In3Zn) 3.51 0.04 -0.07", "O 109 (In4) 3.55 0.26 -0.28", "O 148 (In3Zn, was In3Zn2) 3.57 -0.20 -0.25", "O 144 (In3Zn) 3.65 -0.01 -0.16", "O 155 (In2Zn, was In3Zn) 3.74 -0.36 -0.43", "O 116 (In3Zn) 3.77 0.20 -0.06", "In 4 (6 O) 3.85 -0.10 -0.15"]}, "initial-state_shifts_in_r²SCAN_of_the_cell's_89_O_other_than_a_hydroxyl's": {"mean_change_from_the_perfect_film_of_the_12_within_4_Å_eV": -0.22, "greatest_eV": {"here": 0.71, "at_the_same_sites_in_the_perfect_film": 0.66}, "number_over_+0.8_eV": {"here": 0, "at_the_same_sites_in_the_perfect_film": 0}}, "rough_addition_to_the_shifts_beside_the_defect_if_it_were_alone,_with_no_background_or_free_carriers,_as_a_point_charge_in_the_film's_calculated_static_permittivity_eV": -0.18, "mean_seconds_for_one_hole_on_16_vCPUs,_with_the_last_two_starting_from_r²SCAN's_orbitals": {"the start in PBEsol": 254, "r²SCAN": 653, "LAK": 628, "HSE06": 2556}, "run_times": ["r²SCAN ground state, with core levels and field gradients, in VASP, 2 runs (162 to 163 atoms): 439 to 477 s each on 16 vCPUs (Intel Xeon).", "single points with a core hole in r²SCAN, then LAK, then HSE06, in VASP, 3 runs (163 atoms): 3,615 to 4,483 s each on 16 vCPUs (AMD EPYC, Intel Xeon).", "LAK ground state, with core levels and field gradients, in VASP (163 atoms): 1,112 s on 16 vCPUs (AMD EPYC).", "HSE06 ground state, with core levels and field gradients, in VASP (163 atoms): 3,377 s on 16 vCPUs (AMD EPYC)."]}